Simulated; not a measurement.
{"defect": "Zn in place of Hf", "place": "1.7 Å into the amorphous HfO₂ from interface 1, amorphous InGaZn₄O₇ under amorphous HfO₂", "stack": "amorphous HfO₂ on amorphous InGaZn₄O₇", "series": ["Zn on the Hf site of amorphous HfO₂ in a stack of amorphous HfO₂ on amorphous InGaZn₄O₇, by its depth at interface 1, amorphous InGaZn₄O₇ under amorphous HfO₂"], "model": "The clean cell has 263 atoms and is 11.0 × 11.0 Å in the plane. It repeats 14 Å of amorphous InGaZn₄O₇ and 12 Å of amorphous HfO₂, with no vacuum. The periodic stack has 14 Å of amorphous InGaZn₄O₇ and 12 Å of amorphous HfO₂, with two abrupt interfaces and no hydrogen. Both glasses were melted and quenched together, with walls to keep their cations from mixing, on the learned potential NEP89, and then annealed on the learned potential PET-MAD, while a restraint kept the layers from polarising along the normal. This one was chosen from 10 that r²SCAN relaxed, by their energies, gaps, built-in fields and odd coordinations. r²SCAN aged it by keeping whichever of 560 local disturbances lowered it, and relaxed its atoms and its period at a fixed area. It is one model of many possible local structures.", "method": "Plane-wave PAW DFT in our DFT code, with waves that fade out about a cutoff of 510 eV and end at 561, the one k-point (¼, ¼, ¼) and 0.01 eV of Gaussian smearing. The meta-GGA r²SCAN and the screened hybrid HSE06 each relaxed all the atoms, at a fixed lattice. The learned potential PET-MAD, which knows no charge, relaxed 85 starts near this site and proposed 27 forms. Rough neutral single points, and then the relaxed states' orbitals, suggested which charges could be stable with the Fermi level between about 0.0 and 4.1 eV on HSE06's scale below. No charge past ±4 was tried, nor past ±2 in a cell that differs from the clean one only by an O atom or an added H. r²SCAN relaxed the likeliest forms, and some that were built by rule, with the charge +4, +3, +2, +1, 0, −1 or −2. In each charge that it held, it also relaxed any new form among the lowest two that another learned potential found from those forms and 32 or more distortions. That search had two rounds, whose starts and forms are counted together, repeats included. The second had more and other distortions, and handed up to twice as many forms to r²SCAN. HSE06 relaxed the lowest of them and further starts, with the charge 0, −1 or −2. Each charge's lowest state was then solved again, in every functional, with a free spin and a search for lower electronic states. A charge counts only if it stays at the defect. Its periodic images are removed by this study's own solution of Komsa and Pasquarello's model, with a Gaussian charge and a fitted dipole between layers of calculated permittivity, lined up at the far atoms. As a check, HSE06 relaxed each state again in a cell of twice the area, without that search. A layer's band edges are calculated apart, in the same functional on a k-mesh, and lined up by the potential at its inner atoms. They are the bulk material's, and lack a thin layer's confinement, though a monolayer's are those of the lone sheet. A crystal's have r²SCAN's shift from spin–orbit coupling, which nothing else has, and a glass's lie in the tails of its bands. No energy has vibrations or temperature.", "known_errors": "Against 10 measured levels of dangling bonds at Si and SiC under SiO₂, HSE06 was 0.58 eV off on average (28% of the gap). That failed our check, as it did no better between like cases than predicting no change. On Si its +1/0 levels were on average 0.31 eV too low (28%), and its 0/−1 levels 0.13 eV too high (12%). On SiC those of a C adatom over a second-layer C, which may not be the measured centre, were 2.01 eV too high (62%). Against 46 measured levels of main-group defects in bulk crystals, placed in the middle of such stacks' channels, HSE06 gave a value for 43, and was 0.13 eV off on average (7% of the gap). That missed our marks, but beat predicting no change between like cases. Against 24 measured levels of transition metals placed likewise, HSE06 was 0.18 eV off on average (13% of the gap). That passed our check. Against 9 measured levels in insulators, which are less surely assigned, HSE06 gave a value for 7, and was 0.54 eV off on average (8% of the insulator's calculated gap), mostly too low. That missed our marks, but beat predicting no change between like cases. Against 36 measured valence offsets at insulators, HSE06 was 0.73 eV off on average (36% of their size), mostly too low. That missed our marks, but beat predicting no change between like cases. HSE06's isotropic hyperfine couplings were a median of 22% from 9 measured ones. That missed our marks, but beat predicting no change between like cases. A 4×4 k-mesh moved r²SCAN's formation energies of seven defects by up to 0.03 eV (about 1%) in a stack on Si that is 12 Å wide, and a Si vacancy's by 0.18 eV (about 5%) in one of 11 Å. The search for forms had one round unless the method says two, and it can miss a lower one, above all in a glass. After one round, a harder search put some charge over 0.1 eV lower in r²SCAN in 18 of 70 random defects, by 0.55 eV on average (19% of those formation energies) and up to 1.3. After two, a third round did so in 8 of 50 others, by 0.47 eV on average (23% of those formation energies) and up to 1.0. A state with fewer than two unpaired electrons had our DFT code's light search for lower electronic states, and its standard one lowered none of 180 such states. In 139 defects, VASP's r²SCAN levels on the same structures differed by 0.02 eV on average (0.8% of the first layer's HSE06 gap).", "notes": ["In charge −1 the atoms ended in different forms in HSE06 and r²SCAN, so part of their difference is one of structure.", "In HSE06's charge −1 the stack has rebonded well beyond the defect, and an atom over 5 Å away has moved by over 1 Å. Its energy and levels include that rearrangement.", "The defect may have further levels in its own layer's wider gap, since a charge whose orbital lies in the bands of amorphous InGaZn₄O₇ can't be kept on it here.", "A level within about 1 eV of an edge of amorphous HfO₂ may be that of a carrier which the glass traps by itself, beside the defect.", "In HSE06 the valence band of amorphous HfO₂ reaches into the gap of amorphous InGaZn₄O₇, to 0.25 eV, so a level or a Fermi level under that lies in that band."], "conventions": "Edges, levels and orbitals count from each functional's own valence edge of amorphous InGaZn₄O₇, where that layer comes nearest to the defect. A formation energy has the Fermi level there, and exchanges atoms with hcp Zn and hcp Hf. A solid element has its r²SCAN structure, a dense k-mesh, and no spin unless it's Cr, Mn, Fe, Co or Ni. A hybrid's energy for a metal is a doubtful zero, as the program often warned there of an unstable state, and its search lowered Co and Ni by 0.1 to 0.3 eV an atom. Atoms keep their numbers in the clean stack. The near atoms' places count from the defect's centre, with z across the layers. Each is at its periodic image nearest that, so a bond may cross the cell's edge. An IAO charge is an atom's charge in our DFT code's intrinsic atomic orbitals. A distortion includes any shift of whole layers against each other, which so small a cell can exaggerate.", "the_site_in_the_clean_stack_in_HSE06": {"atoms": [{"atom": "Hf169", "bonds_angstrom": ["O 2.042", "O 2.096", "O 2.109", "O 2.179", "O 2.242", "O 2.256", "O 2.259"], "iao_charge": 1.57}]}, "band_edges_eV": {"HSE06": {"amorphous InGaZn₄O₇": {"valence": 0.0, "conduction": 2.47}, "amorphous HfO₂": {"valence": 0.25, "conduction": 5.8}}, "HISS": {"amorphous InGaZn₄O₇": {"valence": 0.0, "conduction": 3.4}, "amorphous HfO₂": {"valence": 0.29, "conduction": 6.64}}, "TASK": {"amorphous InGaZn₄O₇": {"valence": 0.0, "conduction": 2.25}, "amorphous HfO₂": {"valence": 0.07, "conduction": 5.39}}, "r²SCAN": {"amorphous InGaZn₄O₇": {"valence": 0.0, "conduction": 1.32}, "amorphous HfO₂": {"valence": 0.11, "conduction": 4.56}}}, "lowest held charges as the Fermi level rises through the gap of amorphous InGaZn₄O₇": {"HSE06": ["−1", "−2"], "HISS": ["−1", "−2"], "TASK": ["−1", "−2"], "r²SCAN": ["−1", "−2"]}, "charge_transition_levels": [{"charges": "−1/−2", "eV": {"HSE06": 0.84, "HISS": 1.28, "TASK": 0.06, "r²SCAN": 0.28}, "against amorphous InGaZn₄O₇": {"in the gap": ["HSE06", "HISS", "TASK", "r²SCAN"]}, "in_HSE06": {"both_charges_can_be_the_lowest": true, "note": "The two charges differ in their bonds, so the distortion and any relaxation energy include that rebonding, which may have a barrier.", "from the edges of amorphous InGaZn₄O₇, eV": {"over_valence": 0.84, "under_conduction": 1.64}, "from the edges of amorphous HfO₂, eV": {"over_valence": 0.59, "under_conduction": 4.96}, "eV in a cell of twice the area": 0.91}}], "charge_states": [{"charge": "−1", "formation_energy_eV": {"HSE06": 10.99, "HISS": 12.0, "r²SCAN": 9.93}, "in_HSE06": {"net_spin_moment_mu_B": 1, "atoms": [{"atom": "Zn264", "bonds_angstrom": {"O185": 1.876, "O225": 1.887, "O256": 1.917}, "bond_angles_degrees": [104.0, 107.5, 146.1], "iao_charge": 1.49}, {"atom": "O83", "bonds_angstrom": {"Ga9": 2.052, "In22": 2.106, "In15": 2.314}, "bond_angles_degrees": [88.6, 127.0, 144.2], "iao_charge": -0.69, "iao_charge_in_the_clean_stack": -0.93}, {"atom": "O91", "bonds_angstrom": {"Ga9": 1.87, "Zn34": 1.923, "Zn46": 1.985}, "bond_angles_degrees": [111.9, 120.2, 127.3], "iao_charge": -0.95, "iao_charge_in_the_clean_stack": -1.05}, {"atom": "Zn32", "bonds_angstrom": {"O117": 1.896, "O81": 1.994, "O190": 1.997, "O92": 2.043}, "bond_angles_degrees": [79.6, 90.1, 105.3, 106.6, 122.0, 132.5], "iao_charge": 1.5, "iao_charge_in_the_clean_stack": 1.52}, {"atom": "O241", "bonds_angstrom": {"Ga9": 1.861, "Zn29": 2.024, "Hf167": 2.067}, "bond_angles_degrees": [93.0, 118.0, 139.6], "iao_charge": -0.96, "iao_charge_in_the_clean_stack": -0.92}, {"atom": "Zn59", "bonds_angstrom": {"O132": 1.985, "O122": 1.998, "O124": 2.009, "O140": 2.035}, "bond_angles_degrees": [86.0, 96.1, 102.6, 109.8, 131.6, 136.4], "iao_charge": 1.51, "iao_charge_in_the_clean_stack": 1.5}, {"atom": "O119", "bonds_angstrom": {"Hf165": 2.021, "Hf152": 2.062, "Hf180": 2.077}, "bond_angles_degrees": [99.3, 120.2, 140.5], "iao_charge": -0.75, "iao_charge_in_the_clean_stack": -0.77}, {"atom": "Hf171", "bonds_angstrom": {"O94": 1.911, "O88": 2.05, "O75": 2.056, "O248": 2.086, "O247": 2.137, "O202": 2.699}, "iao_charge": 1.51, "iao_charge_in_the_clean_stack": 1.5}], "new_bonds_angstrom": {"Ga3–O67": 2.12, "Zn29–O241": 2.02, "Zn50–O217": 2.04, "Zn59–O122": 2.0, "O82–Hf152": 2.59, "Hf171–O202": 2.7, "O185–Zn264": 1.88, "O225–Zn264": 1.89, "O256–Zn264": 1.92}, "broken_bonds_angstrom": {"Zn32–O241": 3.4, "Zn59–O83": 2.44, "O119–Hf171": 3.03, "Hf164–O233": 3.15}, "largest_move_of_a_host_atom_angstrom": {"within 5 Å": 1.31, "beyond": 1.0}, "hirshfeld_spins": {"O83": 0.47, "O91": 0.39}, "hyperfine_couplings_MHz": [{"atom": "O83", "isotope": "O-17", "isotropic": -49.3, "principal_values": [-215.6, 33.3, 34.3]}, {"atom": "O91", "isotope": "O-17", "isotropic": -48.4, "principal_values": [-188.4, 21.4, 21.7]}, {"atom": "O140", "isotope": "O-17", "isotropic": -15.3, "principal_values": [-41.0, -2.6, -2.2]}, {"atom": "O225", "isotope": "O-17", "isotropic": -8.2, "principal_values": [-19.3, -2.7, -2.6]}], "localised_orbitals": [{"eV": 2.2, "spin": "down", "filling": 0.0, "share_on_the_near_atoms": 0.41, "largest_shares": {"O83": 0.4, "O91": 0.34, "O140": 0.07}}], "included_correction_for_periodic_images_eV": 0.05, "near_atoms_angstrom": {"Zn264": [0.0, 0.0, 0.0], "O185": [-1.08, 1.25, 0.88], "O225": [0.22, -1.81, -0.51], "O256": [1.78, 0.71, -0.05], "O234": [-1.84, -1.46, 1.05], "O91": [-0.37, -0.73, -3.09], "Hf176": [-2.52, 0.1, 2.03], "O262": [0.66, -1.9, 2.62], "Zn46": [-0.47, -2.49, -2.17], "Hf170": [-0.47, -3.06, 1.27], "Hf162": [2.0, 2.65, -0.68], "O71": [2.78, -1.72, 0.99], "Hf145": [2.26, -2.47, -0.8], "O217": [0.87, 2.42, -2.3], "O219": [1.9, 0.87, 2.84], "O78": [2.55, -1.1, -2.27], "Hf161": [3.31, 0.23, 1.39], "O241": [-2.88, -0.58, -2.11], "Zn34": [1.42, -0.32, -3.65], "Ga9": [-1.94, 0.2, -3.51], "Zn32": [-2.92, 2.77, -1.49], "O92": [-2.18, 2.02, -3.24], "O81": [-2.15, 3.98, -0.11], "Hf167": [-4.45, -0.14, -0.84], "Zn29": [-3.42, -2.52, -2.29], "O83": [-0.62, 0.28, -5.08], "O117": [-4.61, 1.94, -1.28], "O122": [-3.24, -0.24, -4.84], "O190": [-3.21, 4.33, -2.7], "Hf165": [-2.31, -0.43, 5.6], "In15": [0.79, 1.67, -6.28], "In22": [-0.21, -1.24, -6.48], "O75": [-3.52, -2.88, 5.23], "Zn59": [-2.56, 0.59, -6.53], "O132": [-2.81, 2.56, -6.47], "O140": [-0.8, 0.63, -7.55], "O119": [-3.37, -0.41, 7.32], "O124": [-3.58, -0.86, -7.48], "O247": [5.33, -2.0, 6.32], "Hf171": [-4.2, -3.32, 7.12], "O248": [-2.43, -4.35, 7.53], "Hf152": [-5.41, -0.15, 7.27], "O94": [-5.4, -4.76, 6.75], "Hf180": [-3.11, -0.64, 9.37], "O88": [-4.55, -2.11, 8.73], "O202": [-4.67, -4.83, 9.31]}}, "change of HSE06's formation energy in a cell of twice the area, eV": 0.03}, {"charge": "−2", "formation_energy_eV": {"HSE06": 11.83, "HISS": 13.28, "r²SCAN": 10.21}, "in_HSE06": {"net_spin_moment_mu_B": 0, "atoms": [{"atom": "Zn264", "bonds_angstrom": {"O185": 1.955, "O225": 1.965, "O256": 1.977, "O91": 2.102}, "bond_angles_degrees": [81.9, 97.4, 98.4, 111.3, 129.2, 134.0], "iao_charge": 1.5}, {"atom": "Zn32", "bonds_angstrom": {"O117": 1.896, "O81": 1.997, "O190": 2.011, "O92": 2.033}, "bond_angles_degrees": [79.4, 89.0, 107.2, 107.2, 120.5, 132.2], "iao_charge": 1.5, "iao_charge_in_the_clean_stack": 1.52}, {"atom": "O241", "bonds_angstrom": {"Ga9": 1.911, "Zn29": 2.015, "Hf167": 2.056}, "bond_angles_degrees": [93.4, 116.0, 145.7], "iao_charge": -0.97, "iao_charge_in_the_clean_stack": -0.92}, {"atom": "Hf161", "bonds_angstrom": {"O192": 2.015, "O256": 2.045, "O71": 2.046, "O219": 2.088, "O233": 2.14, "O136": 2.18}, "iao_charge": 1.49, "iao_charge_in_the_clean_stack": 1.5}, {"atom": "O251", "bonds_angstrom": {"Hf159": 2.056, "Hf181": 2.204, "Hf172": 2.41}, "bond_angles_degrees": [96.6, 100.6, 149.5], "iao_charge": -0.83, "iao_charge_in_the_clean_stack": -0.84}], "new_bonds_angstrom": {"Ga3–O67": 2.12, "Zn29–O241": 2.01, "Zn50–O217": 2.02, "Zn59–O122": 2.02, "O82–Hf152": 2.54, "O91–Zn264": 2.1, "O185–Zn264": 1.96, "O225–Zn264": 1.97, "O256–Zn264": 1.98}, "broken_bonds_angstrom": {"Zn32–O241": 3.34, "Hf161–O251": 2.86}, "largest_move_of_a_host_atom_angstrom": {"within 5 Å": 1.28, "beyond": 0.98}, "included_correction_for_periodic_images_eV": 0.15, "near_atoms_angstrom": {"Zn264": [-0.18, 0.09, -0.54], "O256": [1.62, 0.8, -0.17], "O185": [-1.2, 1.25, 0.66], "O225": [0.25, -1.82, -0.35], "O91": [-0.39, -0.46, -2.56], "O234": [-1.88, -1.53, 1.05], "Hf176": [-2.49, 0.1, 1.97], "Zn46": [-0.48, -2.4, -2.08], "Hf161": [3.06, 0.38, 1.22], "Hf170": [-0.43, -3.06, 1.3], "O219": [1.74, 0.85, 2.77], "Hf145": [2.25, -2.43, -0.75], "O262": [0.68, -1.95, 2.7], "O71": [2.81, -1.65, 1.05], "Hf162": [1.93, 2.74, -0.82], "O78": [2.49, -1.06, -2.24], "O217": [0.83, 2.47, -2.44], "O241": [-2.99, -0.49, -2.11], "Ga9": [-1.88, 0.24, -3.49], "O136": [3.39, 2.41, 0.5], "Zn32": [-2.94, 2.78, -1.48], "O92": [-2.21, 2.07, -3.24], "O81": [-2.16, 4.02, -0.11], "O192": [4.59, 0.24, -0.08], "Hf167": [-4.53, -0.12, -0.8], "Zn29": [-3.44, -2.45, -2.28], "Hf172": [2.58, -2.65, 3.11], "O117": [-4.62, 1.97, -1.19], "O233": [4.35, 1.53, 2.48], "O251": [4.32, -1.01, 3.38], "O190": [-3.24, 4.37, -2.68], "Hf181": [5.02, 0.9, 4.24], "Hf159": [-5.17, -2.18, 4.15]}}, "change of HSE06's formation energy in a cell of twice the area, eV": 0.1, "higher_forms_without_the_electronic_search": {"r²SCAN": [{"eV_higher": 0.21, "net_spin_moment_mu_B": 0, "new_bonds_angstrom": {"Zn50–O217": 2.05, "Zn59–O122": 2.14, "O82–Hf152": 2.63, "O91–Zn264": 2.13, "Hf158–O210": 2.29, "O185–Zn264": 1.94, "O225–Zn264": 1.97, "O256–Zn264": 2.01}, "broken_bonds_angstrom": {"Zn37–O210": 3.12, "Hf182–O192": 2.9}}, {"eV_higher": 0.31, "net_spin_moment_mu_B": 0, "new_bonds_angstrom": {"Zn50–O217": 2.05, "Zn59–O122": 2.14, "O82–Hf152": 2.67, "O91–Zn264": 2.13, "O185–Zn264": 1.95, "O225–Zn264": 1.97, "O256–Zn264": 2.02}, "broken_bonds_angstrom": {"Hf161–O251": 2.84}}]}}], "to_add_to_HSE06's_formation_energies_eV": {"with Hf from amorphous HfO₂ that is in equilibrium with the element O": -10.39}, "charges_tried_and_not_held": {"HSE06": {"0": "the charge or a change of bonds went elsewhere in the stack"}, "r²SCAN": {"+4": "a hole lay in the stack's own filled states, wholly or in part", "+3": "a hole lay in the stack's own filled states, wholly or in part", "+2": "a hole lay in the stack's own filled states, wholly or in part", "+1": "a hole lay in the stack's own filled states, wholly or in part", "0": "the charge or a change of bonds went elsewhere in the stack"}}, "agreement_of_the_functionals": {"formation_energies_of_one_sign": "2 of 2"}, "run_times": ["r²SCAN relaxation in our DFT code, 18 runs (263 atoms): 108 to 2,694 s each on 16 vCPUs (AMD EPYC, AMD EPYC 9755, Intel Xeon, Intel Xeon 6975P-C).", "search of the defect's forms with the learned potential PET-MAD, 2 runs (263 atoms): 311 to 661 s each on 16 vCPUs (AMD EPYC).", "r²SCAN single point with a search for lower states in our DFT code, 2 runs (263 atoms): 173 to 224 s each on 32 vCPUs (AMD EPYC, Intel Xeon).", "r²SCAN rough single points on the proposed forms in our DFT code, 8 runs (263 atoms): 113 to 1,107 s each on 16 vCPUs (AMD EPYC, Intel Xeon).", "relaxations with a learned potential, and not DFT, 3 runs (263 atoms): 7 to 23 s each on one shared H100.", "r²SCAN relaxation in our DFT code, 4 runs (263 atoms): 19 to 39 s each on one H100.", "r²SCAN single point with a search for lower states in our DFT code, 2 runs (263 atoms): 19 to 23 s each on one H100.", "HSE06 relaxation in our DFT code, 2 runs (263 to 526 atoms): 42 to 44 s each on one H200.", "HSE06 single point with a search for lower states in our DFT code (263 atoms): 1,211 s on 32 vCPUs (AMD EPYC).", "HSE06 relaxation in our DFT code, 6 runs (263 to 526 atoms): 27 to 239 s each on one H100.", "HSE06 single point with a search for lower states in our DFT code, 3 runs (263 atoms): 63 to 65 s each on one H100.", "HISS single point with a search for lower states in our DFT code, 2 runs (263 atoms): 80 to 81 s each on one H100.", "HISS single point with a search for lower states in our DFT code (263 atoms): 1,617 s on 32 vCPUs (AMD EPYC).", "TASK single point with a search for lower states in our DFT code, 2 runs (263 atoms): 19 s each on one H100.", "TASK single point with a search for lower states in our DFT code (263 atoms): 174 s on 32 vCPUs (AMD EPYC)."]}